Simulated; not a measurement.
{"formula": "C7H14N4O5S", "space_group": "P1", "property": "Bader charges", "method": {"name": "r²SCAN+rVV10, with Bader's analysis of the density", "program": "our DFT code", "known_error": "In our tests on over 100 crystals, our DFT code's and VASP's mean charges of an element differed by 0.01 e in the median, and by about 0.3 e at most, in perchlorates, where our DFT code's match a calculation with all the electrons."}, "notes": ["Sites are numbered by element in the order of the structure's list, and are given only where an element's atoms differ by 0.05 e or more.", "A Bader charge is not an oxidation state: in a salt it's usually smaller, and in an alloy it also counts how the atoms share the space.", "Our own script averages the atoms' charges, and gives any maximum of the density on a bond between two like atoms of a non-metal or metalloid to those atoms.", "The remaining notes are on the crystal's structure and ground state.", "In a crystal of molecules, the gap in r²SCAN+rVV10 was typically 35 to 45% narrower than by G₀W₀ in our tests."], "structure": {"cell": {"a": 4.76, "b": 5.269, "c": 10.508, "alpha": 101.94, "beta": 92.39, "gamma": 89.27}, "sites": [["C", "1a", 0, 0, 0], ["C", "1a", 0.0091, 0.9647, 0.2392], ["C", "1a", 0.1944, 0.1923, 0.2931], ["C", "1a", 0.493, 0.4402, 0.4336], ["C", "1a", 0.8118, 0.0533, 0.8874], ["C", "1a", 0.8287, 0.9901, 0.1186], ["C", "1a", 0.9757, 0.0722, 0.7691], ["H", "1a", 0.0937, 0.8937, 0.7351], ["H", "1a", 0.0848, 0.4397, 0.8372], ["H", "1a", 0.1439, 0.7929, 0.212], ["H", "1a", 0.154, 0.1563, 0.0264], ["H", "1a", 0.2434, 0.2035, 0.5943], ["H", "1a", 0.3208, 0.7633, 1.004], ["H", "1a", 0.4458, 0.9695, 0.517], ["H", "1a", 0.4898, 0.287, 0.8803], ["H", "1a", 0.5779, 0.6627, 0.2953], ["H", "1a", 0.6611, 0.8932, 0.8577], ["H", "1a", 0.6988, 0.1642, 0.1408], ["H", "1a", 0.7339, 0.6211, 0.0421], ["H", "1a", 0.827, 0.1022, 0.6912], ["H", "1a", 0.9407, 0.925, 0.416], ["O", "1a", 0.1375, 0.7578, 0.9569], ["O", "1a", 0.1753, 0.2788, 0.7946], ["O", "1a", 0.6396, 0.7752, 0.0909], ["O", "1a", 0.6669, 0.2908, 0.9327], ["O", "1a", 0.8241, 0.9254, 0.3363], ["N", "1a", 0.2698, 0.0792, 0.5067], ["N", "1a", 0.2798, 0.368, 0.2326], ["N", "1a", 0.3171, 0.2301, 0.4158], ["N", "1a", 0.4617, 0.5181, 0.3198], ["S", "1a", 0.6906, 0.5651, 0.5661]], "relaxed_in": "r²SCAN+rVV10", "starting_structure": "a measured one from the Crystallography Open Database"}, "values": {"mean_charges_e": {"C": 0.62, "H": 0.35, "O": -1.19, "N": -0.83, "S": -0.01}, "charges_of_unlike_sites_e": {"C1": 0.51, "C2": 0.55, "C3": 1.09, "C4": 0.67, "C5": 0.53, "C6": 0.51, "C7": 0.48, "H1": 0.05, "H2": 0.63, "H3": 0.08, "H4": 0.08, "H5": 0.46, "H6": 0.63, "H7": 0.42, "H8": 0.63, "H9": 0.55, "H10": 0.03, "H11": 0.08, "H12": 0.63, "H13": 0.04, "H14": 0.62, "N1": -0.72, "N2": -0.76, "N3": -0.93, "N4": -0.89}, "mean_basin_volumes_Å3": {"C": 6.5, "H": 3.8, "O": 15.1, "N": 12.5, "S": 33.4}}, "ground_state": {"method": "r²SCAN+rVV10", "program": "our DFT code", "energy_above_hull_meV_per_atom": 248, "magnetic_order": "none"}, "run_times": {"this_property": ["Our DFT code, r²SCAN+rVV10 single point with Bader charges (31 atoms, 144 k-points): 15 s on 16 vCPUs (AMD EPYC)."]}}